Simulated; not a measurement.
{"material": "amorphous SiO₂/largely crystalline HfO₂ with an oxide layer of 50% Dy and 50% Mg", "family": "dipole layers between amorphous silica and largely crystalline hafnia", "design": {"dopant": "Mg", "codopant": "Dy", "share": 50}, "added_cations_1e14_per_cm2": {"Dy": 3.63, "Mg": 3.63}, "method": "Learned potentials made this structure. NEP89 quenched the two films, and PET-MAD relaxed them, and then, with every mass set to 25 u, melted the middle of the stack at 5000 K, held it at 3200 K for 4.5 ps, cooled it to 1400 K in 9 ps and then to 100 K, and relaxed it. r²SCAN in our DFT code at 500 eV (PAW, Γ point, dipole correction) then relaxed it for up to 12 steps, towards 0.12 eV/Å. Atoms tagged 0 stayed where the potentials put them, and those tagged 2 moved as one body. The undoped stacks' and crystalline oxides' values were calculated beforehand in our DFT code, with the same PAW files. A threshold shift is the vacuum step of a blank, which is the same stack with a layer of HfO₂, less this stack's. The learned potential is poor for open 4f shells, so it melted Y in place of Dy, and only the DFT relaxation tells the two apart. There Dy is trivalent, with its 4f electrons held in the core, so their levels are left out of the gap.", "check_against_measurements": "This method missed its check: for six elements, differences between mean shifts were 0.32 V off, where 0.25 was allowed and predicting no change gives 0.44. That supports a large change's direction, and not its size. The other quantities are unchecked. Measured with Dy alone, in other stacks: about −0.25 V from a 1 nm cap, of which an unknown share reached the interface (Van Elshocht et al., Journal of Vacuum Science and Technology B 27, 209, 2009).", "limits": "There is no silicon channel, gate metal or fixed charge, and the layer was put at the interface by hand. The potentials have no explicit long-range electrostatics. PET-MAD's energies favour large dipoles more than r²SCAN's do, so it probably exaggerates differences between layers. The slab's free faces can set its gap. The melt's height is fixed by an assumed volume for each oxide, which the added thickness mostly repeats.", "note": "This is one small glass. Its step scatters from glass to glass by 0.6 to 1.2 V, depending on the layer, so only the mean of many is a prediction. A state's shares are as our DFT code divides it among the atoms, and another division would give other shares.", "caution": "Some of these results are doubtful; see the notes after them.", "zero_of_the_shifts": "The blank only adds HfO₂ to HfO₂, which should shift nothing, yet its vacuum step lies 0.26 ± 0.05 V from that of the stack with no layer, for an unknown cause. So the zero of these shifts is unsure by about that much, and those from the blank were mostly more negative than the measured ones.", "threshold_shift_of_all_cells_V": {"mean": -0.388, "standard_error": 0.078, "cells": 128, "mean_from_the_stack_with_no_layer": -0.124}, "r2SCAN": {"vacuum_step_hafnia_less_silica_eV": -0.778, "slab_gap_eV": 4.138, "highest_filled_state_shares": {"O": 0.93, "Si": 0.0, "Hf": 0.07, "Dy": 0.0, "Mg": 0.0}, "lowest_empty_state_shares": {"O": 0.46, "Si": 0.03, "Hf": 0.47, "Dy": 0.03, "Mg": 0.02}, "threshold_shift_V": 0.324, "largest_force_left_eV_per_angstrom": 0.075, "dopants": {"Dy": {"effective_coordination_number": 5.47, "oxygen_bond_angstrom": 2.256, "share_of_its_oxygens_on_Si": 0.68, "share_of_its_oxygens_on_Hf": 0.42}, "Mg": {"effective_coordination_number": 3.67, "oxygen_bond_angstrom": 2.01, "share_of_its_oxygens_on_Si": 0.79, "share_of_its_oxygens_on_Hf": 0.29}}, "Si_O_Si_bridges": 36, "oxygens_on_one_Si": 24, "O_O_bonds": 0}, "structure_from_the_learned_potentials": {"cell_angstrom": [10.5, 10.5, 29.0], "elements": "O O Si Si Si O O O Si O O Si O O Si O Si O Si Si O O O O O Si O Si O O O O Si O Si Si O O Si O O O O Si O O O O O O Si O O Si O O O O O O Si O Si O Si Si O O O Si Si O O O O O O O Hf O O Hf O Hf O Hf Hf O Hf O Hf Hf O O Hf O O O Hf O O O O O O Hf O O Hf O O Hf O O Hf O Hf O Hf O Hf Hf Hf O Hf O Hf O O O Hf O O O O O O O O O Hf O O Hf O O O Dy Dy O O Dy Mg Dy Mg O O O O Mg O Mg", "tags": "111000111001100110111010000111100000001000100111101011110011111010111000221111211121221112211211222122211221112111112111122122111212121122111112111111111111111111", "positions_angstrom": [[6.094, 7.432, 11.25], [1.443, 1.888, 10.486], [9.632, 6.404, 13.06], [5.177, 0.056, 6.981], [10.236, 8.836, 7.367], [8.065, 0.122, 8.68], [7.097, 2.747, 15.558], [1.733, 9.77, 10.433], [10.432, 2.097, 11.053], [1.141, 4.42, 7.761], [4.697, 5.555, 5.8], [6.549, 1.564, 12.309], [9.648, 0.661, 10.806], [2.021, 5.082, 5.396], [1.091, 3.98, 6.194], [9.547, 4.787, 13.225], [6.251, 9.843, 14.309], [6.965, 6.523, 6.944], [9.049, 10.04, 9.819], [4.76, 4.108, 9.422], [1.297, 6.399, 9.593], [5.476, 10.496, 8.544], [8.458, 6.486, 11.832], [4.266, 1.364, 6.582], [8.49, 2.088, 6.951], [3.159, 6.142, 5.926], [2.283, 10.496, 5.61], [5.19, 1.08, 9.701], [6.952, 0.205, 13.1], [3.755, 0.74, 10.428], [3.932, 8.863, 12.0], [9.384, 10.019, 6.571], [2.674, 8.983, 6.124], [4.204, 9.258, 6.702], [2.622, 1.268, 6.594], [8.585, 3.684, 6.608], [8.774, 4.814, 7.788], [2.877, 6.382, 7.513], [2.208, 0.63, 9.772], [6.706, 0.15, 6.375], [2.934, 7.616, 5.242], [1.292, 8.655, 6.956], [0.736, 3.249, 15.106], [8.154, 0.487, 7.102], [1.854, 2.555, 6.016], [7.943, 6.792, 9.339], [3.21, 4.572, 9.402], [7.292, 9.795, 15.503], [5.461, 4.461, 10.838], [9.471, 7.399, 7.174], [6.73, 2.153, 17.046], [7.084, 4.106, 6.017], [8.307, 8.939, 10.772], [1.96, 7.256, 16.387], [4.918, 2.527, 9.11], [4.114, 6.522, 13.128], [10.009, 3.853, 5.761], [5.543, 4.683, 8.164], [5.905, 8.228, 13.747], [1.91, 5.919, 15.45], [7.657, 7.456, 10.777], [7.556, 2.799, 12.601], [1.465, 2.786, 13.71], [2.164, 1.002, 8.154], [4.992, 7.786, 12.405], [2.068, 5.464, 8.577], [5.021, 2.015, 12.711], [6.414, 1.09, 10.753], [9.617, 3.31, 10.502], [8.352, 6.4, 7.806], [6.032, 5.204, 6.69], [10.206, 9.215, 8.948], [9.362, 3.301, 22.113], [1.856, 10.162, 21.494], [10.238, 3.284, 17.938], [7.768, 9.258, 20.224], [6.812, 6.884, 15.86], [5.127, 7.196, 18.559], [3.299, 8.562, 21.943], [4.764, 5.365, 16.771], [7.692, 4.334, 20.241], [8.784, 10.328, 16.796], [9.94, 8.646, 23.758], [5.87, 3.625, 20.845], [1.887, 1.567, 23.419], [3.068, 1.526, 21.756], [4.993, 6.782, 15.202], [4.801, 5.572, 20.784], [9.133, 6.983, 16.417], [4.116, 3.344, 21.909], [8.673, 1.383, 21.908], [3.863, 8.847, 18.235], [2.96, 0.114, 17.653], [6.797, 4.718, 22.654], [5.935, 10.331, 20.866], [7.701, 6.13, 18.048], [9.753, 6.996, 21.872], [7.199, 7.709, 23.684], [5.924, 6.582, 22.732], [4.754, 10.341, 14.518], [9.867, 10.137, 21.618], [1.491, 3.518, 21.62], [1.968, 8.614, 23.573], [6.856, 1.896, 21.136], [0.583, 6.922, 12.472], [0.613, 6.888, 23.333], [1.71, 6.778, 21.634], [4.771, 3.652, 19.079], [7.015, 7.837, 19.133], [2.336, 5.008, 19.776], [1.879, 4.993, 23.642], [3.793, 1.861, 18.418], [2.07, 1.554, 19.878], [0.57, 8.054, 16.303], [0.491, 10.423, 19.865], [5.772, 4.992, 14.451], [8.706, 5.206, 21.874], [2.372, 6.855, 17.976], [0.931, 3.215, 19.589], [5.188, 1.771, 17.046], [0.898, 6.695, 19.575], [3.01, 5.138, 21.934], [0.499, 3.35, 23.314], [2.997, 8.457, 19.936], [8.369, 8.505, 22.279], [9.882, 1.385, 23.601], [6.774, 4.833, 16.245], [10.164, 5.013, 20.134], [10.388, 5.962, 17.801], [7.366, 10.299, 22.277], [4.089, 5.498, 18.745], [9.903, 5.176, 23.654], [8.426, 8.478, 17.608], [5.383, 8.354, 21.496], [7.418, 6.855, 21.116], [3.452, 7.999, 16.108], [3.928, 6.729, 22.994], [4.294, 10.486, 22.181], [5.596, 9.569, 18.894], [0.199, 8.466, 19.577], [8.796, 4.547, 18.57], [9.734, 1.006, 15.465], [4.591, 1.297, 20.137], [0.674, 10.235, 23.207], [9.242, 7.172, 14.412], [7.062, 3.55, 17.859], [10.0, 1.722, 20.245], [1.226, 1.255, 16.397], [4.693, 4.172, 12.783], [2.21, 3.033, 17.728], [7.658, 1.06, 17.748], [3.567, 0.316, 12.819], [8.441, 4.301, 11.572], [9.014, 2.935, 14.46], [1.145, 7.948, 10.622], [2.212, 1.42, 14.172], [0.04, 0.189, 17.897], [2.435, 3.975, 13.145], [0.21, 2.311, 12.721], [0.867, 4.478, 16.636], [8.811, 4.859, 16.044], [1.998, 5.929, 13.435]]}, "structure_after_r2SCAN": {"cell_angstrom": [10.5, 10.5, 29.0], "elements": "O O Si Si Si O O O Si O O Si O O Si O Si O Si Si O O O O O Si O Si O O O O Si O Si Si O O Si O O O O Si O O O O O O Si O O Si O O O O O O Si O Si O Si Si O O O Si Si O O O O O O O Hf O O Hf O Hf O Hf Hf O Hf O Hf Hf O O Hf O O O Hf O O O O O O Hf O O Hf O O Hf O O Hf O Hf O Hf O Hf Hf Hf O Hf O Hf O O O Hf O O O O O O O O O Hf O O Hf O O O Dy Dy O O Dy Mg Dy Mg O O O O Mg O Mg", "tags": "111000111001100110111010000111100000001000100111101011110011111010111000221111211121221112211211222122211221112111112111122122111212121122111112111111111111111111", "positions_angstrom": [[6.032, 7.405, 11.13], [1.441, 1.885, 10.472], [9.599, 6.376, 12.958], [5.177, 0.056, 6.981], [10.236, 8.836, 7.367], [8.065, 0.122, 8.68], [7.054, 2.629, 15.386], [1.736, 9.772, 10.416], [10.407, 2.076, 10.99], [1.141, 4.42, 7.761], [4.697, 5.555, 5.8], [6.546, 1.518, 12.256], [9.647, 0.626, 10.797], [2.021, 5.082, 5.396], [1.091, 3.98, 6.194], [9.558, 4.76, 13.102], [6.22, 9.738, 14.178], [6.965, 6.523, 6.944], [9.035, 10.02, 9.812], [4.749, 4.095, 9.398], [1.295, 6.405, 9.581], [5.476, 10.496, 8.544], [8.396, 6.465, 11.776], [4.266, 1.364, 6.582], [8.49, 2.088, 6.951], [3.159, 6.142, 5.926], [2.283, 10.496, 5.61], [5.174, 1.096, 9.674], [6.911, 0.111, 12.975], [3.758, 0.732, 10.416], [3.838, 8.774, 11.918], [9.384, 10.019, 6.571], [2.674, 8.983, 6.124], [4.204, 9.258, 6.702], [2.622, 1.268, 6.594], [8.585, 3.684, 6.608], [8.774, 4.814, 7.788], [2.877, 6.382, 7.513], [2.207, 0.631, 9.764], [6.706, 0.15, 6.375], [2.934, 7.616, 5.242], [1.292, 8.655, 6.956], [0.721, 3.193, 14.994], [8.154, 0.487, 7.102], [1.854, 2.555, 6.016], [7.933, 6.791, 9.313], [3.209, 4.587, 9.413], [7.272, 9.671, 15.356], [5.492, 4.401, 10.799], [9.471, 7.399, 7.174], [6.707, 2.021, 16.867], [7.084, 4.106, 6.017], [8.261, 8.932, 10.748], [1.929, 7.165, 16.217], [4.85, 2.518, 9.054], [4.068, 6.429, 12.993], [10.009, 3.853, 5.761], [5.543, 4.683, 8.164], [5.857, 8.139, 13.617], [1.888, 5.83, 15.281], [7.612, 7.451, 10.735], [7.574, 2.731, 12.539], [1.432, 2.724, 13.6], [2.164, 1.002, 8.154], [4.921, 7.707, 12.289], [2.068, 5.464, 8.577], [5.015, 1.941, 12.668], [6.423, 1.125, 10.682], [9.584, 3.265, 10.401], [8.352, 6.4, 7.806], [6.032, 5.204, 6.69], [10.206, 9.215, 8.948], [9.346, 3.178, 21.92], [1.84, 10.038, 21.301], [10.226, 3.146, 17.74], [7.745, 9.156, 20.026], [6.753, 6.777, 15.74], [5.105, 7.088, 18.337], [3.283, 8.438, 21.749], [4.699, 5.233, 16.594], [7.673, 4.197, 20.053], [8.779, 10.222, 16.617], [9.925, 8.522, 23.564], [5.85, 3.485, 20.643], [1.871, 1.443, 23.226], [3.052, 1.402, 21.563], [4.955, 6.674, 15.06], [4.789, 5.464, 20.59], [9.095, 6.872, 16.283], [4.1, 3.22, 21.715], [8.658, 1.259, 21.715], [3.842, 8.748, 18.043], [2.927, 0.011, 17.495], [6.782, 4.594, 22.46], [5.921, 10.227, 20.684], [7.688, 6.009, 17.913], [9.737, 6.872, 21.678], [7.184, 7.585, 23.491], [5.908, 6.458, 22.539], [4.732, 10.246, 14.418], [9.851, 10.013, 21.424], [1.476, 3.394, 21.426], [1.952, 8.49, 23.379], [6.845, 1.768, 20.943], [0.542, 6.921, 12.385], [0.598, 6.764, 23.139], [1.694, 6.654, 21.441], [4.746, 3.552, 18.882], [6.981, 7.725, 18.957], [2.313, 4.898, 19.592], [1.864, 4.869, 23.449], [3.78, 1.756, 18.238], [2.063, 1.444, 19.688], [0.539, 7.956, 16.141], [0.481, 10.296, 19.68], [5.756, 4.904, 14.297], [8.691, 5.082, 21.68], [2.336, 6.738, 17.794], [0.906, 3.094, 19.413], [5.168, 1.634, 16.869], [0.867, 6.57, 19.401], [2.995, 5.014, 21.74], [0.483, 3.226, 23.12], [2.98, 8.34, 19.741], [8.354, 8.381, 22.086], [9.867, 1.261, 23.407], [6.716, 4.715, 16.093], [10.14, 4.879, 19.952], [10.368, 5.83, 17.627], [7.351, 10.175, 22.083], [4.061, 5.394, 18.571], [9.887, 5.052, 23.46], [8.392, 8.37, 17.442], [5.368, 8.23, 21.302], [7.4, 6.738, 20.923], [3.414, 7.908, 15.933], [3.913, 6.605, 22.801], [4.279, 10.362, 21.987], [5.56, 9.469, 18.717], [0.178, 8.341, 19.401], [8.774, 4.407, 18.386], [9.699, 0.944, 15.316], [4.591, 1.229, 19.964], [0.659, 10.111, 23.013], [9.175, 7.132, 14.3], [7.035, 3.413, 17.689], [9.994, 1.598, 20.057], [1.176, 1.212, 16.27], [4.632, 4.077, 12.694], [2.209, 2.946, 17.558], [7.648, 0.94, 17.571], [3.536, 0.248, 12.745], [8.411, 4.252, 11.484], [9.007, 2.902, 14.366], [1.16, 7.95, 10.617], [2.166, 1.352, 14.058], [0.015, 0.07, 17.727], [2.397, 3.896, 13.014], [0.154, 2.285, 12.647], [0.916, 4.396, 16.508], [8.747, 4.755, 15.888], [1.946, 5.847, 13.279]]}, "notes_on_the_results": {"known_limit": "Where our DFT code holds a lanthanide's 4f shell in the core, it uses pslibrary's PAW files with an added f projector. That projector was set by agreement with VASP, so a repeat in VASP isn't wholly independent. "}, "run_times": ["melt and quench of 2 cells with the learned potential PET-MAD, 64 runs (162 atoms): 2,444 to 7,464 s each on 4 vCPUs (AMD EPYC, Intel Xeon).", "r²SCAN relaxation in our DFT code, 128 runs (162 atoms): 111 to 1,557 s each on 16 vCPUs (AMD EPYC, Intel Xeon).", "HSE06 single point in our DFT code, 4 runs (162 atoms): 434 to 1,188 s each on 16 vCPUs (AMD EPYC, Intel Xeon)."]}